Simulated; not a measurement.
{"formula": "Sr3AlSb3", "space_group": "Cmce", "property": "point defect", "of": {"defect": "O on Sb's site", "site": ["Sb", "8f", 0, 0.2125, 0.3929]}, "method": {"name": "HSE06 supercell at one k-point, with the atoms held where r²SCAN+rVV10 left them after a search in PBEsol, and corrected for its size", "program": "VASP 6.6.1, with our DFT code for the band gap and the permittivities, and pydefect 0.10.1 for the correction", "known_error": "Twenty donors' levels were 0.13 eV from measured ones on average, but the eight deeper than 0.1 eV were 0.3 off and the worst 1.2."}, "notes": ["Only the nearest neighbours are listed, so longer bonds may be left out.", "The remaining notes are on the crystal's structure and ground state.", "Without spin–orbit coupling, a narrow gap in r²SCAN+rVV10 of a compound of Sb, Te, Hg or Tl can be too wide as well as too narrow.", "With spin–orbit coupling a gap in r²SCAN+rVV10 is usually too narrow, so it needn't be nearer the real one than the gap without."], "caution": "The crystal's structure or ground state is in some doubt; see the notes after the results.", "values": {"host_band_gap_eV": 1.02, "stable_charges": [1, -1], "transition_levels": [{"charges": "+1/-1", "above_valence_band_eV": 0.89, "below_conduction_band_eV": 0.13}]}, "structure": {"cell": {"a": 20.421, "b": 6.906, "c": 13.524}, "sites": [["Sr", "8f", 0, 0.1888, 0.1466], ["Sr", "16g", 0.1758, 0.1968, 0.8703], ["Al", "8d", 0.4138, 0, 0], ["Sb", "8f", 0, 0.2125, 0.3929], ["Sb", "16g", 0.1605, 0.2115, 0.6223]], "relaxed_in": "r²SCAN+rVV10", "starting_structure": "a calculated one from the Materials Project"}, "ground_state": {"method": "r²SCAN+rVV10", "program": "our DFT code", "energy_above_hull_meV_per_atom": 0, "magnetic_order": "none"}, "notes_on_the_results": {"notes": ["Charges from +1 to −1 were calculated, in a supercell of 56 atoms whose images lie 10.8 Å apart. There, at one k-point, VASP relaxed nine defect structures with PBEsol, and then, with r²SCAN+rVV10, the best at each charge that the defect held. A relaxation stops, often at its first step in the second functional, once it is predicted to gain under 4 meV more in the first or 8 meV in the second, and that gain is counted. One that runs out of steps may have up to 50 meV left. The size correction (after Kumagai and Oba) uses a static permittivity of 15.0 to 16.7 by axis. Of two sites it is on the one that is lowest at a charge of +1, by 0.57 eV in PBEsol. Its other charges were started only there, and on another site its levels may differ.", "VASP then ran HSE06 on three of the defect's structures and on the perfect cell, with the atoms held. Those are the states that were stable in r²SCAN or might become so, and the hybrid hasn't tested any other charge. The valence-band top is the perfect cell's highest level, moved by r²SCAN's step from its k-point to the true top, and the gap of 1.0 eV is HSE06's by our DFT code. These values leave out spin–orbit coupling, which narrows the ground state's gap by 0.18 eV.", "As the Fermi level rises through the gap, the defect's charge goes from +1 to −1. (+1/−1) lies 0.89 eV above the valence-band top and 0.13 eV below the conduction-band bottom. It takes more than one electron at once (negative U), and there the charge 0 lies 0.11 eV higher by a hydrogen-like estimate.", "Counting from the valence-band top, the study from r²SCAN+rVV10's energies, in the same gap, has (+1/−1) at 0.74 eV.", "At a charge of +1, it has 2 Al at 1.81 Å and 2 Sr at 2.61 to 3.78 Å, where Sb had 2 Al at 2.71 Å and 6 Sr at 3.33 to 3.66 Å, and lies 1.2 Å off the site. At a charge of −1, it has 1 Al at 1.79 Å and 3 Sr at 2.43 to 2.53 Å, where Sb had 2 Al at 2.71 Å and 6 Sr at 3.33 to 3.66 Å, and lies 1.4 Å off the site, and one Al atom has moved 1.3 Å towards the defect's site.", "The remaining notes are on the crystal's structure and ground state.", "The ground state's band edges weren't searched for again with spin–orbit coupling, so its gap with that may be too wide."]}, "run_times": {"this_property": ["Our DFT code, r²SCAN single point (28 atoms, 12 k-points): 20 s on 4 vCPUs (Intel Xeon).", "Our DFT code, r²SCAN single point (28 atoms, 48 k-points): 72 s on 16 vCPUs (Intel Xeon).", "Our DFT code, r²SCAN single point with band energies, 3 runs (28 atoms): from 20 s (45 k-points, bands at 4 k-points) to 64 s (45 k-points, bands at 49 k-points) on 16 vCPUs (Intel Xeon), summing to 1.9 min.", "Our DFT code, HSE06 single point (28 atoms, 6 k-points): 78 s on 32 vCPUs (Intel Xeon).", "Our DFT code, r²SCAN DFPT Γ-point phonons, permittivity and Born charges with their ground state (28 atoms, 45 k-points, 128-point k-mesh for the field's response in a reduced basis): 33 min on 32 vCPUs (Intel Xeon).", "pydefect, finite-size charge corrections, 14 runs: 2 to 4 s each on 4 vCPUs (AMD EPYC), summing to 34 s.", "Its runs, timed or not, include those on the perfect crystal, and the semilocal search for the defect's structures."]}}